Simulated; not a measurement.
{"material": "amorphous Fe₆₈B₁₇Ti₁₅", "nominal_atomic_percent": {"B": 17.0, "Fe": 68.0, "Ti": 15.0}, "how_its_cells_were_made": "The learned potential PET-OMat-S 1.0 cooled 4 melts of about 100 atoms (starting temperature 2600 to 2800 K) at 70 to 78 K/ps, with its pressure corrected to DFT's, to 45% of their starting temperature, and then to 300 K in a few ps. VASP, in r²SCAN at one k-point, with collinear spin from a ferromagnetic start, then relaxed each glass's atoms and volume at 0 K. So fast a quench leaves more disorder than a real glass has, and the composition may really crystallise or unmix.", "cell": "Number 1 of 4. One cell's values scatter about the glass's.", "atoms_in_the_cell": {"B": 16, "Fe": 66, "Ti": 15}, "structure": {"method": "A learned potential's quench, relaxed in r²SCAN by VASP.", "cubic_cell_side_angstrom": 10.349, "positions_angstrom": {"B": [[10.31, 6.39, 3.11], [8.43, 8.65, 5.32], [6.25, 9.25, 7.74], [5.65, 10.33, 4.23], [9.69, 5.01, 2.24], [8.99, 3.73, 3.25], [4.71, 0.4, 0.57], [2.4, 2.63, 1.06], [3.6, 8.11, 9.21], [6.42, 1.45, 3.74], [0.3, 7.43, 10.34], [9.73, 8.47, 6.65], [7.57, 7.07, 5.16], [4.56, 5.83, 6.64], [1.9, 4.31, 4.22], [8.81, 1.34, 6.72]], "Fe": [[3.95, 2.27, 9.99], [6.29, 8.06, 1.27], [1.25, 4.7, 7.86], [3.56, 6.64, 2.44], [7.83, 1.31, 8.52], [8.27, 5.79, 3.57], [3.61, 4.49, 1.12], [2.58, 8.73, 3.48], [7.88, 3.2, 6.94], [3.68, 8.74, 1.08], [0.43, 2.74, 3.86], [3.92, 0.42, 2.86], [4.53, 2.07, 4.58], [9.04, 5.34, 7.98], [5.68, 4.23, 10.35], [0.63, 6.81, 7.14], [7.79, 5.19, 5.87], [7.69, 7.44, 7.22], [4.98, 8.45, 3.43], [5.36, 8.91, 9.7], [5.32, 7.29, 7.85], [6.61, 1.54, 0.28], [4.0, 4.61, 3.89], [6.08, 10.31, 2.09], [1.64, 6.52, 4.28], [5.86, 2.84, 8.32], [6.38, 5.17, 7.84], [2.04, 0.32, 6.96], [3.77, 7.49, 5.42], [5.73, 6.2, 4.91], [3.85, 10.07, 5.26], [7.27, 6.37, 9.79], [0.33, 2.1, 6.28], [2.96, 6.9, 7.67], [2.48, 2.81, 5.6], [1.56, 8.63, 5.84], [9.64, 6.94, 5.16], [2.71, 5.17, 5.99], [8.64, 2.17, 4.74], [7.38, 8.06, 3.43], [7.84, 10.3, 4.16], [4.07, 1.65, 7.17], [5.51, 0.62, 8.79], [9.98, 10.34, 5.49], [9.12, 1.15, 0.21], [1.76, 0.62, 4.37], [2.64, 2.7, 3.01], [4.07, 9.27, 7.43], [8.1, 9.76, 6.98], [1.73, 3.87, 9.99], [10.28, 9.36, 0.51], [7.89, 2.0, 2.31], [9.99, 0.79, 2.82], [3.15, 0.04, 9.39], [1.55, 8.61, 9.05], [6.12, 8.75, 5.66], [8.31, 9.75, 1.76], [9.5, 7.67, 8.8], [10.04, 5.33, 10.28], [5.14, 3.84, 6.14], [1.24, 7.58, 1.76], [4.8, 6.5, 10.12], [1.26, 1.38, 10.01], [7.81, 4.38, 1.59], [1.49, 4.99, 2.25], [2.05, 2.35, 8.08]], "Ti": [[10.2, 8.75, 3.5], [8.82, 7.1, 1.39], [10.34, 3.03, 1.31], [5.9, 5.76, 2.16], [5.18, 2.67, 2.05], [7.77, 9.27, 9.66], [6.71, 3.71, 4.15], [3.82, 4.46, 8.43], [2.29, 6.31, 10.17], [10.19, 10.3, 8.24], [6.37, 1.13, 6.16], [9.98, 2.83, 8.51], [10.27, 4.57, 5.55], [1.83, 0.19, 1.63], [7.9, 3.69, 9.66]]}}, "density": {"method": "The volume that VASP's r²SCAN gave after the learned potential's quench.", "known_error": "Against 31 measured amorphous metals it was 3% high on average, and its root-mean-square error in a change was 9%.", "g_per_cm3": 6.86}}